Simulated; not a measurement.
{"formula": "Ca3ScAl8", "space_group": "P3m1", "property": "orbital make-up of the electronic states", "method": {"name": "r²SCAN, with Löwdin's projections of the states", "program": "our DFT code", "known_error": "In our tests on 61 crystals, our DFT code and VASP agreed within 0.05 eV on a centre and 1 point on a share nine times in ten, but another choice of orbitals often changes a share by 10 to 60% of itself, and typically moves a centre by 0.1 eV, or by 0.3 for an early metal's d and 0.7 for a metal's p."}, "notes": ["Our DFT code projects the states on free atoms' orbitals, made orthogonal by Löwdin's method, and our own script averages over energy, so counts and shares are approximate.", "A shell's centre is the mean energy of the middle 80% of its filled states, over all its element's atoms, and its marks are the means around their 10% and 90% points. Its count includes its share of the bonds, so a formally empty shell has one too.", "Energies are from the Fermi level, and states are counted down to −17 eV. A shell may have gaps between its marks, so its centre is a mean and needn't be a level. Weight in a distant band can pull a mark far out, and the centre too.", "Densities of states are of both spins, and are converged to about 5%, except beside narrow peaks and in dips. Those at the Fermi level are averaged over about 0.1 eV, so beside a steep edge they take in its tail.", "The rest of the states lies in shells that aren't named, such as most elements' outer s, or in no orbital, as between the atoms. Most metals' empty p shells aren't projected on, so their neighbours' counts and shares take in part of that weight.", "The empty d shell of Ca is projected on for the shares, and not for the counts.", "The d shells of Ca and Sc are wide enough to take in part of the neighbours' states, so their weight in the filled states and at the Fermi level can be too high."], "caution": "The crystal's structure or ground state is in some doubt; see the notes after the results.", "structure": {"cell": {"a": 5.552, "c": 9.149}, "sites": [["Ca", "1a", 0, 0, 0], ["Ca", "1a", 0, 0, 0.3681], ["Ca", "1b", "1/3", "2/3", 0.5027], ["Sc", "1b", "1/3", "2/3", 0.8662], ["Al", "1c", "2/3", "1/3", 0.4368], ["Al", "1c", "2/3", "1/3", 0.9351], ["Al", "3d", 0.4965, 0.5035, 0.1788], ["Al", "3d", 0.8356, 0.1644, 0.6921]], "relaxed_in": "r²SCAN", "starting_structure": "a calculated one from the Alexandria database"}, "values": {"filled_shells": {"Sc 3d": {"electrons_per_atom": 1.8, "centre_eV": -1.35, "lower_mark_eV": -4.3, "upper_mark_eV": -0.2}, "Al 3p": {"electrons_per_atom": 2.5, "centre_eV": -2.98, "lower_mark_eV": -6.9, "upper_mark_eV": -0.6}}, "states_at_the_fermi_level_per_eV_per_atom": 0.48, "mean_states_per_eV_per_atom_in_ranges_from_the_fermi_level": {"−1.5 to 0 eV": 0.47, "−0.3 to 0 eV": 0.51, "0 to 0.3 eV": 0.51, "0 to 1.5 eV": 0.43}, "shares_at_the_fermi_level_percent": {"Al 3p": 43, "Ca 3d": 23, "Sc 3d": 19, "the rest": 16}, "states_at_the_fermi_level_per_eV_per_atom_of_its_element": {"Ca 3d": 0.44, "Sc 3d": 1.07, "Al 3p": 0.31}}, "ground_state": {"method": "r²SCAN", "program": "our DFT code", "energy_above_hull_meV_per_atom": 42, "magnetic_order": "none"}, "notes_on_the_results": {"notes": ["Within 1.5 eV of the Fermi level the density of states, per eV and atom and averaged over about 0.1 eV, is highest (0.62) at the upper end of that range. Within 1.5 eV of the Fermi level it is lowest (0.33) at +1.30 eV.", "The remaining notes are on the crystal's structure and ground state.", "Another structure of this formula, one from Alexandria in space group R3m, lies 15 meV per atom below the crystal."]}, "run_times": {"this_property": ["Our DFT code, r²SCAN single point with density of states, 2 runs (12 atoms, 256 k-points, 1,372-point k-mesh for the density of states): 22 to 25 s each on 16 vCPUs (AMD EPYC).", "Of these, the runs added for the analysis of the shells (methods run: r²SCAN) used 5.9 vCPU-minutes.", "Of these, the runs added for the analysis of the Fermi level (methods run: r²SCAN) used 6.7 vCPU-minutes.", "A calculation may also rest on runs that weren't added for it."]}}